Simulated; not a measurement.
{"formula": "In3HfF7", "space_group": "Cm", "property": "Bader charges", "method": {"name": "r²SCAN, with Bader's analysis of the density", "program": "our DFT code", "known_error": "In our tests on over 100 crystals, our DFT code's and VASP's mean charges of an element differed by 0.01 e in the median, and by about 0.3 e at most, in perchlorates, where our DFT code's match a calculation with all the electrons."}, "notes": ["A Bader charge is not an oxidation state: in a salt it's usually smaller, and in an alloy it also counts how the atoms share the space.", "Our own script averages the atoms' charges, and gives any maximum of the density on a bond between two like atoms of a non-metal or metalloid to those atoms.", "The values leave out spin–orbit coupling.", "The remaining notes are on the crystal's structure and ground state.", "The gap of a halide in r²SCAN is typically 25 to 35% too narrow, by our tests."], "caution": "The crystal's structure or ground state is in some doubt; see the notes after the results.", "structure": {"cell": {"a": 8.403, "b": 8.125, "c": 7.126, "beta": 115.85}, "sites": [["In", "2a", 0, 0, 0], ["In", "4b", 0.0186, 0.2328, 0.5339], ["Hf", "2a", 0.5447, 0, 0.1023], ["F", "2a", 0.018, 0, 0.3307], ["F", "2a", 0.4137, 0, 0.2831], ["F", "2a", 0.6963, 0, 0.9519], ["F", "4b", 0.197, 0.3234, 0.3047], ["F", "4b", 0.3905, 0.1781, 0.9299]], "relaxed_in": "r²SCAN", "starting_structure": "a calculated one from the Alexandria database"}, "values": {"mean_charges_e": {"In": 0.91, "Hf": 2.89, "F": -0.8}, "mean_basin_volumes_Å3": {"In": 31.0, "Hf": 9.8, "F": 16.4}}, "ground_state": {"method": "r²SCAN", "program": "our DFT code", "energy_above_hull_meV_per_atom": 56, "magnetic_order": "none"}, "notes_on_the_results": {"notes": ["The remaining notes are on the crystal's structure and ground state.", "The crystal's relaxation moved far from the starting structure."]}, "run_times": {"this_property": ["Our DFT code, r²SCAN single point with Bader charges (11 atoms, 175 k-points): 35 s on 4 vCPUs (AMD EPYC)."]}}